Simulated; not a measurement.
{"formula": "BaLa4Se6", "space_group": "Cmcm", "property": "electric field gradients and quadrupole couplings", "method": {"name": "r²SCAN+rVV10", "program": "dft", "known_error": "In our tests on 74 crystals, 83 quadrupole couplings of various elements lay typically 10% from the measured ones, and within 25% four times in five, though small ones can be far off."}, "notes": ["The gradients are for atoms at rest. Vzz is the tensor's principal value of largest size. A coupling is the size of eQVzz/h, for the isotope's tabulated quadrupole moment Q (Stone, IAEA, INDC(NDS)-0833, 2021). A site's number counts its element's sites in the structure's order."], "caution": "Some of these results are doubtful; see the notes after them.", "values": {"sites": {"Ba": {"Vzz_1e21_V_per_m2": 8.03, "asymmetry": 0.37, "isotope": "137Ba", "quadrupole_coupling_size_MHz": 45.8, "highest_NQR_line_MHz": 23.4}, "La1": {"Vzz_1e21_V_per_m2": 1.21, "asymmetry": 0.12, "Vzz_axis": "at 81° to its shortest bond (to Se)", "isotope": "139La", "quadrupole_coupling_size_MHz": 6.03, "highest_NQR_line_MHz": 1.29}, "La2": {"Vzz_1e21_V_per_m2": -3.33, "asymmetry": 0.25, "Vzz_axis": "towards a neighbouring Se", "isotope": "139La", "quadrupole_coupling_size_MHz": 16.6, "highest_NQR_line_MHz": 3.54}, "Se1": {"Vzz_1e21_V_per_m2": 1.24, "asymmetry": 0.47}, "Se2": {"Vzz_1e21_V_per_m2": 1.46, "asymmetry": 0.67}, "Se3": {"Vzz_1e21_V_per_m2": 1.77, "asymmetry": 0.4}, "Se4": {"Vzz_1e21_V_per_m2": -2.8, "asymmetry": 0.0}}}, "structure": {"cell": {"a": 4.335, "b": 14.229, "c": 21.905}, "sites": [["Ba", "4c", 0, 0.1605, 0.25], ["La", "8f", 0, 0.0934, 0.6292], ["La", "8f", 0, 0.3617, 0.5407], ["Se", "4a", 0, 0, 0], ["Se", "4c", 0, 0.8251, 0.25], ["Se", "8f", 0, 0.2692, 0.0884], ["Se", "8f", 0, 0.4565, 0.6618]], "relaxed_in": "r²SCAN+rVV10", "starting_structure": "a calculated one from the Alexandria database"}, "ground_state": {"method": "r²SCAN+rVV10", "program": "dft", "energy_above_hull_meV_per_atom": 36, "magnetic_order": "none"}, "notes_on_the_results": {"notes": ["At Ba, Se1, Se2, Se3 and Se4, a coarser mesh of k-points may change the gradient by up to a quarter, or by 0.04 × 10²¹ V/m² where it is small."]}, "run_times": {"this_property": ["r²SCAN+rVV10 single point with electric field gradients, 2 runs (22 atoms): 61 s (160 k-points) and 2.0 min (300 k-points) on 16 vCPUs (Intel Xeon)."]}}